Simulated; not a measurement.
{"formula": "Ti5GeSi2", "space_group": "I4/mcm", "property": "electron–phonon coupling and superconductivity", "method": {"name": "An attempt at harmonic phonons and their coupling to the electrons by linear response in r²SCAN, without spin–orbit coupling, and then at the isotropic Eliashberg equations, with an assumed μ* of 0.13, the conventional value (arXiv:cond-mat/9604124), which we take at the phonons' root mean square energy", "program": "dft", "known_error": "In our tests on 39 superconductors it gave 0.3 to 5.5 times the measured transition temperature, and typically 1.3 times, on 20 its λ was typically 1.5 times the value inferred from experiment, and a few metals that hardly superconduct, or don't, got transitions of up to 12 K."}, "notes": ["Spin fluctuations are left out, and if they are strong here they would lower the transition, or remove it."], "caution": "Some of these results are doubtful; see the notes after them.", "values": {"electron_phonon_coupling_lambda": null, "superconducting_temperature_K": null}, "structure": {"cell": {"a": 6.574, "c": 11.528}, "sites": [["Ti", "4c", 0, 0, 0], ["Ti", "16l", 0.1658, 0.6658, 0.1494], ["Ge", "4a", 0, 0, 0.25], ["Si", "8h", 0.3702, 0.8702, 0]], "relaxed_in": "r²SCAN", "starting_structure": "a calculated one from the Alexandria database"}, "ground_state": {"method": "r²SCAN", "program": "dft", "energy_above_hull_meV_per_atom": 31, "magnetic_order": "antiferromagnetic"}, "notes_on_the_results": {"notes": ["No value is given. The ground state has moments, which a run in PBEsol didn't keep, and this calculation is of the crystal without them.", "The run's numbers follow all the same. They may be far off.", "The DFT code relaxed the crystal again in r²SCAN, where its volume is 0.4% smaller. Linear response gave its harmonic phonons and their coupling to the electrons, on a mesh that stands for a supercell 11 Å wide. The electrons' smearing of 0.4 eV, with which the phonons were calculated, can hide a weak charge-density wave. For the sums over the Fermi surface, the phonons and their coupling were interpolated onto a much denser mesh.", "Coupling: λ = 0.43, with 1.03 states per eV per atom at r²SCAN's Fermi level. The phonons that couple have a logarithmic mean of 21.5 meV and a root mean square of 25.8 meV, so λ⟨ω²⟩ = 286 meV². That product goes inversely as the mass of the atoms that move, so it weighs light atoms most, and compares the strength of scattering only between crystals of like masses. The highest phonon is 54.1 meV.", "Phonons under 21.9 meV give half of λ. By wavevector, the 47% of the zone that couples most strongly gives half. The three lowest of the 48 branches give 20%. By the atoms that move, Ti gives 0.29, Ge gives 0.07 and Si gives 0.07.", "Transition: the isotropic Eliashberg equations give 0.67 K with an assumed repulsion of μ* = 0.13 at the phonons' root mean square energy, 1.4 K with 0.10 and 0.26 K with 0.16. McMillan's formula gives 0.77 K, and Allen and Dynes's 0.78 K.", "The anisotropic equations, which let the gap vary over the Fermi surface as it can in a clean crystal, and follow the density of states away from the Fermi level, give 0.80 K. At a quarter of that temperature, the middle 90% of the states at the Fermi level have gaps of 0.086 to 0.152 meV, a spread of 58% of their mean. With a transition under 1 K, that spread is unsure, and isn't among the values.", "The coupling makes the electrons 1 + λ = 1.43 times as heavy, and with that their heat capacity over the temperature is γ = 27.67 mJ/(mol K²) per formula unit. The bands alone give a plasma energy of E = 2.4 eV and a Fermi speed of v = 0.18 × 10⁶ m/s, in the mean over directions. Without defects, the London penetration depth is then ħc√(1 + λ)/E = 100 nm. Mitrović's fit gives a superconducting gap of Δ = 0.101 meV for the isotropic transition, and so a coherence length of ħv/(πΔ(1 + λ)) = 258 nm.", "With an eighth of the points on the mesh for the Fermi surface, λ comes out 4% lower, and the transition 0.2 K lower. The full mesh's density of states is within 3% of the converged one. The phonons' own mesh wasn't refined. The phonons were calculated directly at none of the wavevectors that would double the primitive cell, so an instability there could be missed.", "The remaining notes are on the crystal's structure and ground state.", "DFT often gives a metal weak moments that the real one lacks, so this one's may not be real."]}, "run_times": {"this_property": ["r²SCAN single point, 2 runs (16 atoms): 6 s (36 k-points) and 16 s (432 k-points) on 4 vCPUs.", "r²SCAN relaxation (16 atoms, 144 k-points, 6 steps): 24 s on 4 vCPUs (AMD EPYC).", "r²SCAN DFPT electron–phonon coupling with its ground state, Boltzmann resistivity and Eliashberg equations (16 atoms, 243 k-points, 9-point q-mesh, 4,608-point fine k- and q-mesh): 9.2 h on 60 vCPUs (Intel Xeon).", "Together these used 553 vCPU-hours."]}}